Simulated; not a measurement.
{"material": "amorphous Sc₀.₉Ba₀.₁O₁.₄₅ on GaN", "family": "amorphous insulators on GaN and silicon carbide", "design": {"channel": "GaN", "host": "Sc", "guest": "Ba", "share": 0.1, "nitrogen": 0}, "what": "one cell of amorphous Sc₀.₉Ba₀.₁O₁.₄₅", "formula": "Ba4Sc38O61", "method": "Quenched from the melt with the learned potential PET-MAD, which also gave the vibrations, and relaxed with its cell in r²SCAN (our DFT code). The gap with vibrations is from one snapshot, so its difference from the gap at rest is noisy. A gap is at Γ. It passes over one filled level for every 20 anions, and up to as many empty ones that are spread over fewer than ten atoms. Our DFT code is version 0.2.0, and VASP is version 6.6.1, in our patched build r10. PET-MAD gives forces in two ways, as the gradient of its energy and by a quicker direct prediction, which needn't agree with it. This cell was quenched with the gradient, and the glasses in the method's own check against measurements with the direct forces. The optical permittivity is from r²SCAN in VASP.", "check_against_measurements": {"summary": "Barriers for holes were compared with 18 photoemission values from three groups, mostly of simple oxides on GaN. A change of insulator within one group's values was 0.63 eV off, against 1.03 eV for predicting no change, but among the metal oxides alone it was hardly better than predicting no change. Barriers for electrons failed the same check (1.6 eV off, no better than no change), and oxynitrides, the interface's own dipole and the other properties are unchecked.", "properties": {"barrier for holes": {"bar": "missed, with an error in a change of 0.63 eV, where 0.5 was allowed and predicting no change gives 1.03", "least_change_taken_as_resolved": "0.65 eV"}}, "failed": {"barrier for electrons": "an error in a change of 1.63 eV, against a bar of 0.50 and 1.60 for predicting no change"}}, "known_limit": "Against 12 measured cases on GaN and SiC, ten of this method's conduction edges were within about 0.8 eV, as often high as low. MgO's was about 3 eV too low, and that of an oxide of Al and Ti 1.5 eV too high. So a change in the barrier for electrons between insulators was no better than predicting none.", "caveats": ["By our own rule, a cell is partly crystallised if its cations' strongest Bragg peak is over half a perfect crystal's. Glassy ones have 0.15 to 0.4 of it, and some lie between.", "The hybrid's gaps of these glasses can miss those of real films by about 2 eV either way. Silica's is 9.9 eV against a measured 8.9 (Afanas'ev and Stesmans, 2000), and MgO's barriers on GaN are 2.3 eV for holes and 0.1 for electrons, against a measured 1.2 and 2.8 (Supardan and colleagues, 2019)."], "quench_ps": 14.1, "partly_crystallised": false, "density_g_cm3": 3.919, "optical_permittivity_zz": 4.023, "gap_ev": {"r2scan": 4.238, "hse06": 5.38, "dielectric_dependent_pbe0": 6.12, "dielectric_dependent_pbe0_with_vibrations": 5.886}, "cations": {"Ba": {"anions_around": 6.5, "median_bond_angstrom": 2.869}, "Sc": {"anions_around": 5.895, "median_bond_angstrom": 2.104}}, "largest_force_left_ev_angstrom": 0.055, "structure_from_learned_potential": {"lattice_angstrom": [[11.12, 0.0, 0.0], [0.0, 11.12, 0.0], [0.0, 0.0, 11.12]], "sites_fractional": [["O", 0.8814, 0.5353, 0.2676], ["Sc", 0.0975, 0.4228, 0.4569], ["Sc", 0.6106, 0.0265, 0.9168], ["Sc", 0.0752, 0.6435, 0.6218], ["O", 0.4347, 0.0529, 0.6178], ["O", 0.26, 0.8619, 0.3247], ["Sc", 0.2524, 0.6782, 0.8908], ["Sc", 0.6361, 0.8388, 0.2421], ["Sc", 0.3979, 0.1028, 0.1254], ["Sc", 0.6622, 0.3063, 0.0433], ["O", 0.2669, 0.2796, 0.6522], ["O", 0.0379, 0.7823, 0.2409], ["Sc", 0.9816, 0.6198, 0.924], ["Sc", 0.9171, 0.3674, 0.1854], ["O", 0.9733, 0.0784, 0.7026], ["O", 0.607, 0.6843, 0.1034], ["O", 0.6522, 0.1574, 0.4181], ["O", 0.2929, 0.2994, 0.8847], ["Sc", 0.6371, 0.3189, 0.7433], ["O", 0.4099, 0.4726, 0.136], ["Sc", 0.3777, 0.1788, 0.7644], ["Ba", 0.0247, 0.9098, 0.8401], ["O", 0.8057, 0.2479, 0.9077], ["O", 0.9302, 0.7303, 0.7128], ["O", 0.4071, 0.8308, 0.5278], ["Sc", 0.099, 0.8963, 0.4092], ["O", 0.2088, 0.5046, 0.595], ["Sc", 0.4016, 0.4067, 0.9658], ["O", 0.7969, 0.9999, 0.9019], ["Sc", 0.77, 0.6107, 0.1303], ["O", 0.8749, 0.4952, 0.8516], ["O", 0.5158, 0.8948, 0.8334], ["Sc", 0.8059, 0.7969, 0.5997], ["O", 0.433, 0.0908, 0.9473], ["O", 0.6972, 0.4759, 0.6807], ["O", 0.1737, 0.0312, 0.5243], ["O", 0.0802, 0.0582, 0.301], ["Sc", 0.0896, 0.568, 0.2188], ["O", 0.018, 0.489, 0.0508], ["Sc", 0.5579, 0.7184, 0.4871], ["O", 0.6098, 0.8905, 0.4156], ["Sc", 0.115, 0.171, 0.6568], ["Sc", 0.2039, 0.8133, 0.1448], ["O", 0.3529, 0.5335, 0.8553], ["Sc", 0.3864, 0.3415, 0.2627], ["O", 0.3814, 0.1101, 0.3763], ["Ba", 0.8707, 0.0915, 0.4578], ["O", 0.4771, 0.7422, 0.3035], ["O", 0.0693, 0.3977, 0.2778], ["Ba", 0.6397, 0.6373, 0.8405], ["O", 0.955, 0.5104, 0.554], ["O", 0.513, 0.9813, 0.2033], ["Sc", 0.2857, 0.6927, 0.4172], ["O", 0.4922, 0.3057, 0.6424], ["O", 0.6631, 0.1272, 0.0535], ["O", 0.5138, 0.247, 0.1672], ["O", 0.7437, 0.6632, 0.4712], ["O", 0.2451, 0.0524, 0.7725], ["O", 0.1, 0.6109, 0.4017], ["Sc", 0.4986, 0.1842, 0.4952], ["O", 0.2647, 0.3509, 0.4053], ["O", 0.9936, 0.2318, 0.0678], ["O", 0.6269, 0.7649, 0.6504], ["O", 0.6132, 0.1253, 0.7699], ["O", 0.7914, 0.2646, 0.6442], ["Sc", 0.6515, 0.1188, 0.241], ["Sc", 0.4333, 0.6538, 0.1516], ["Sc", 0.8068, 0.1109, 0.7528], ["Sc", 0.3716, 0.4198, 0.538], ["O", 0.9312, 0.8424, 0.468], ["O", 0.2553, 0.646, 0.2221], ["Sc", 0.2003, 0.1679, 0.3903], ["Sc", 0.2075, 0.4187, 0.7647], ["O", 0.8571, 0.7205, 0.0141], ["Sc", 0.5746, 0.9402, 0.6606], ["O", 0.0598, 0.2452, 0.4971], ["Sc", 0.3475, 0.9311, 0.91], ["O", 0.7924, 0.7499, 0.2484], ["O", 0.3539, 0.7673, 0.0254], ["Sc", 0.846, 0.1054, 0.0475], ["Sc", 0.9566, 0.3491, 0.9279], ["O", 0.0429, 0.3298, 0.7684], ["Sc", 0.2826, 0.9224, 0.6295], ["O", 0.5675, 0.3761, 0.907], ["O", 0.7543, 0.9695, 0.6383], ["O", 0.1176, 0.5871, 0.7987], ["O", 0.7724, 0.9767, 0.194], ["O", 0.2496, 0.9856, 0.0723], ["O", 0.2628, 0.8206, 0.7887], ["Sc", 0.4278, 0.9306, 0.3711], ["O", 0.4926, 0.3525, 0.4083], ["O", 0.1728, 0.7843, 0.5475], ["O", 0.7694, 0.4379, 0.0835], ["Sc", 0.8997, 0.6796, 0.3787], ["Sc", 0.9034, 0.8514, 0.1403], ["Ba", 0.707, 0.4204, 0.4436], ["O", 0.114, 0.7315, 0.0024], ["O", 0.7956, 0.2355, 0.219], ["O", 0.9918, 0.9886, 0.0615], ["Sc", 0.116, 0.1072, 0.1313], ["O", 0.2619, 0.2083, 0.193], ["O", 0.4257, 0.5859, 0.486], ["Sc", 0.8752, 0.4254, 0.6873]]}, "structure_after_r2scan": {"lattice_angstrom": [[11.157, -0.084, -0.004], [-0.084, 11.098, 0.047], [-0.004, 0.047, 11.066]], "sites_fractional": [["O", 0.8805, 0.5369, 0.2682], ["Sc", 0.0992, 0.424, 0.455], ["Sc", 0.6082, 0.0252, 0.9165], ["Sc", 0.0765, 0.6432, 0.6217], ["O", 0.4331, 0.0534, 0.6177], ["O", 0.2622, 0.8621, 0.3256], ["Sc", 0.2528, 0.6771, 0.8929], ["Sc", 0.6367, 0.8394, 0.2423], ["Sc", 0.3961, 0.1025, 0.1272], ["Sc", 0.6648, 0.3062, 0.0417], ["O", 0.2669, 0.2808, 0.6517], ["O", 0.0395, 0.7833, 0.2415], ["Sc", 0.9804, 0.62, 0.922], ["Sc", 0.9164, 0.3721, 0.1834], ["O", 0.9724, 0.0763, 0.7027], ["O", 0.6072, 0.6885, 0.1072], ["O", 0.6507, 0.1575, 0.418], ["O", 0.2936, 0.2987, 0.884], ["Sc", 0.6384, 0.3154, 0.7421], ["O", 0.412, 0.4742, 0.135], ["Sc", 0.3773, 0.1792, 0.7638], ["Ba", 0.0258, 0.9095, 0.8416], ["O", 0.8044, 0.2488, 0.9075], ["O", 0.9314, 0.7281, 0.7153], ["O", 0.4118, 0.8324, 0.5328], ["Sc", 0.1004, 0.8952, 0.4095], ["O", 0.2093, 0.5055, 0.5945], ["Sc", 0.4043, 0.4054, 0.9658], ["O", 0.7938, 0.9989, 0.9026], ["Sc", 0.7686, 0.6139, 0.1329], ["O", 0.8752, 0.4938, 0.849], ["O", 0.5104, 0.8959, 0.8319], ["Sc", 0.8057, 0.7957, 0.6022], ["O", 0.433, 0.0918, 0.9477], ["O", 0.7004, 0.4725, 0.6767], ["O", 0.1741, 0.0316, 0.5244], ["O", 0.0805, 0.0575, 0.3002], ["Sc", 0.0886, 0.574, 0.2158], ["O", 0.0144, 0.4885, 0.0502], ["Sc", 0.5582, 0.7165, 0.4894], ["O", 0.6112, 0.8891, 0.4166], ["Sc", 0.1146, 0.1705, 0.657], ["Sc", 0.2062, 0.8147, 0.1462], ["O", 0.3531, 0.534, 0.8577], ["Sc", 0.3868, 0.3415, 0.2613], ["O", 0.3816, 0.1106, 0.3735], ["Ba", 0.8693, 0.0895, 0.4554], ["O", 0.4763, 0.7424, 0.3062], ["O", 0.0686, 0.4025, 0.2763], ["Ba", 0.6452, 0.6276, 0.8409], ["O", 0.9557, 0.5111, 0.5509], ["O", 0.513, 0.9813, 0.2039], ["Sc", 0.2857, 0.6909, 0.4175], ["O", 0.4916, 0.3042, 0.6428], ["O", 0.6618, 0.1259, 0.0528], ["O", 0.5134, 0.247, 0.1653], ["O", 0.7432, 0.6629, 0.4736], ["O", 0.2432, 0.0524, 0.7719], ["O", 0.1012, 0.6136, 0.4017], ["Sc", 0.4982, 0.1843, 0.4944], ["O", 0.2648, 0.3513, 0.4041], ["O", 0.9912, 0.2328, 0.0693], ["O", 0.6276, 0.7624, 0.6538], ["O", 0.6142, 0.1242, 0.7687], ["O", 0.7925, 0.2616, 0.6423], ["Sc", 0.6495, 0.1196, 0.2401], ["Sc", 0.4328, 0.6556, 0.1523], ["Sc", 0.8056, 0.1075, 0.7509], ["Sc", 0.3719, 0.418, 0.5382], ["O", 0.9334, 0.8406, 0.4706], ["O", 0.2568, 0.6462, 0.2241], ["Sc", 0.2002, 0.1678, 0.39], ["Sc", 0.2084, 0.4192, 0.7654], ["O", 0.8594, 0.7213, 0.0155], ["Sc", 0.5717, 0.937, 0.659], ["O", 0.0606, 0.245, 0.4957], ["Sc", 0.3457, 0.9322, 0.9106], ["O", 0.7932, 0.752, 0.2518], ["O", 0.3532, 0.7703, 0.0266], ["Sc", 0.844, 0.1049, 0.0477], ["Sc", 0.9567, 0.3489, 0.9268], ["O", 0.0437, 0.3283, 0.7679], ["Sc", 0.2827, 0.9224, 0.6304], ["O", 0.569, 0.3764, 0.9046], ["O", 0.7525, 0.9683, 0.6365], ["O", 0.1184, 0.5853, 0.7997], ["O", 0.7736, 0.9795, 0.195], ["O", 0.2477, 0.9867, 0.0725], ["O", 0.2582, 0.8212, 0.7905], ["Sc", 0.4301, 0.9301, 0.3723], ["O", 0.4925, 0.3535, 0.4081], ["O", 0.1751, 0.7847, 0.5476], ["O", 0.7679, 0.4431, 0.0806], ["Sc", 0.8993, 0.6781, 0.3821], ["Sc", 0.9041, 0.8529, 0.1427], ["Ba", 0.7085, 0.4185, 0.4393], ["O", 0.1158, 0.7246, 0.0078], ["O", 0.7906, 0.2407, 0.2149], ["O", 0.991, 0.9902, 0.0601], ["Sc", 0.115, 0.1097, 0.1297], ["O", 0.2615, 0.2101, 0.1914], ["O", 0.4241, 0.5861, 0.487], ["Sc", 0.8765, 0.4221, 0.6844]]}, "run_times": ["r²SCAN and HSE06 on the channel's crystal in our DFT code (4 atoms): 11 s on 16 vCPUs (Intel Xeon).", "melt and quench of the insulator on the channel with PET-MAD, 10 runs (287 atoms): 832 to 2,219 s each on 16 vCPUs (AMD EPYC, Intel Xeon).", "r²SCAN relaxation of the stack in our DFT code, 10 runs (377 atoms): 445 to 1,213 s each on 16 vCPUs (AMD EPYC, Intel Xeon).", "melt, quench and vibrations of the glass with PET-MAD, on its energy's gradient, 6 runs (103 atoms): 3,689 to 4,053 s each on 4 vCPUs (AMD EPYC).", "r²SCAN relaxation of the glass in our DFT code, 6 runs (103 atoms): 90 to 482 s each on 16 vCPUs (AMD EPYC, Intel Xeon).", "levels of the glass in our DFT code, once with HSE06 and twice with dielectric-dependent PBE0, 6 runs (103 atoms): 260 to 535 s each on 16 vCPUs (AMD EPYC, Intel Xeon)."]}